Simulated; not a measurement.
{"formula": "SrFe2Al9", "space_group": "P6/mmm", "property": "Bader charges", "method": {"name": "r²SCAN, with Bader's analysis of the density", "program": "our DFT code", "known_error": "In our tests on over 100 crystals, our DFT code's and VASP's mean charges of an element differed by 0.01 e in the median, and by about 0.3 e at most, in perchlorates, where our DFT code's match a calculation with all the electrons."}, "notes": ["Sites are numbered by element in the order of the structure's list, and are given only where an element's atoms differ by 0.05 e or more.", "A Bader charge is not an oxidation state: in a salt it's usually smaller, and in an alloy it also counts how the atoms share the space.", "Our own script averages the atoms' charges, and gives any maximum of the density on a bond between two like atoms of a non-metal or metalloid to those atoms.", "Electrons between the atoms, as in an electride, count as an atom's unless the density has a maximum there.", "The remaining notes are on the crystal's structure and ground state.", "r²SCAN can give a metal moments that are too large, or that the real one lacks, and can choose the wrong order."], "structure": {"cell": {"a": 7.952, "c": 3.877}, "sites": [["Sr", "1a", 0, 0, 0], ["Fe", "2c", "1/3", "2/3", 0], ["Al", "3f", 0.5, 0, 0], ["Al", "6m", 0.2152, 0.4304, 0.5]], "relaxed_in": "r²SCAN", "starting_structure": "a calculated one, made by putting other elements into a structure from the Materials Project or the Crystallography Open Database and relaxing it with the learned potential PET-OMat"}, "values": {"mean_charges_e": {"Sr": 1.37, "Fe": -5.03, "Al": 0.97}, "charges_of_unlike_sites_e": {"Al1": 1.5, "Al2": 0.7}, "mean_basin_volumes_Å3": {"Sr": 20.8, "Fe": 34.5, "Al": 13.6}}, "ground_state": {"method": "r²SCAN", "program": "our DFT code", "energy_above_hull_meV_per_atom": 0, "magnetic_order": "antiferromagnetic"}, "run_times": {"this_property": ["Our DFT code, r²SCAN single point with Bader charges (24 atoms, 7×7×7 k-mesh, spin-polarised): 45 s on 16 vCPUs (AMD EPYC)."]}}